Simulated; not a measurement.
{"material": "amorphous SiO₂/largely crystalline HfO₂ with an oxide layer of 50% La and 50% Li", "family": "dipole layers between amorphous silica and largely crystalline hafnia", "design": {"dopant": "La", "codopant": "Li", "share": 50}, "added_cations_1e14_per_cm2": {"La": 3.63, "Li": 3.63}, "method": "Learned potentials made this structure. NEP89 quenched the two films, and PET-MAD relaxed them, and then, with every mass set to 25 u, melted the middle of the stack at 5000 K, held it at 3200 K for 4.5 ps, cooled it to 1400 K in 9 ps and then to 100 K, and relaxed it. r²SCAN at 500 eV (PAW, Γ point, dipole correction) then relaxed it for up to 12 steps, towards 0.12 eV/Å. Atoms tagged 0 stayed where the potentials put them, and those tagged 2 moved as one body. The undoped stacks' and crystalline oxides' values were calculated beforehand in the DFT code, with the same PAW files. A threshold shift is the vacuum step of a blank, which is the same stack with a layer of HfO₂, less this stack's.", "check_against_measurements": "This method missed its check: for six elements, differences between mean shifts were 0.32 V off, where 0.25 was allowed and predicting no change gives 0.44. That supports a large change's direction, and not its size. The other quantities are unchecked. No measured shift was compared for Li.", "limits": "There is no silicon channel, gate metal or fixed charge, and the layer was put at the interface by hand. The potentials have no explicit long-range electrostatics. PET-MAD's energies favour large dipoles more than r²SCAN's do, so it probably exaggerates differences between layers. The slab's free faces can set its gap. The melt's height is fixed by an assumed volume for each oxide, which the added thickness mostly repeats.", "note": "This is one small glass. Its step scatters from glass to glass by 0.6 to 1.2 V, depending on the layer, so only the mean of many is a prediction. A state's shares are as the DFT code divides it among the atoms, and another division would give other shares.", "zero_of_the_shifts": "The blank only adds HfO₂ to HfO₂, which should shift nothing, yet its vacuum step lies 0.26 ± 0.05 V from that of the stack with no layer, for an unknown cause. So the zero of these shifts is unsure by about that much, and those from the blank were mostly more negative than the measured ones.", "threshold_shift_of_all_cells_V": {"mean": -0.989, "standard_error": 0.079, "cells": 128, "mean_from_the_stack_with_no_layer": -0.724}, "r2SCAN": {"vacuum_step_hafnia_less_silica_eV": -2.362, "slab_gap_eV": 3.315, "highest_filled_state_shares": {"O": 0.94, "Si": 0.04, "Hf": 0.0, "Li": 0.02, "La": 0.0}, "lowest_empty_state_shares": {"O": 0.39, "Si": 0.0, "Hf": 0.6, "Li": 0.0, "La": 0.01}, "threshold_shift_V": 1.072, "largest_force_left_eV_per_angstrom": 0.074, "dopants": {"La": {"effective_coordination_number": 5.24, "oxygen_bond_angstrom": 2.419, "share_of_its_oxygens_on_Si": 0.5, "share_of_its_oxygens_on_Hf": 0.56}, "Li": {"effective_coordination_number": 3.14, "oxygen_bond_angstrom": 1.944, "share_of_its_oxygens_on_Si": 0.85, "share_of_its_oxygens_on_Hf": 0.38}}, "Si_O_Si_bridges": 40, "oxygens_on_one_Si": 16, "O_O_bonds": 0}, "structure_from_the_learned_potentials": {"cell_angstrom": [10.5, 10.5, 29.0], "elements": "O Si O Si O O O Si Si Si Si O O O O O O O Si O O O O O O O O Si Si O O O Si Si Si Si O O O O O Si O Si Si O O Si O O O Si Si Si O O Si O O O O O O O O O O Si Si O O Si O O O Hf Hf O O O O Hf Hf O O Hf O O O Hf Hf O Hf O O O O O O Hf Hf Hf O Hf Hf O O O O O O O O O Hf Hf Hf O O O O Hf Hf O O O Hf O O Hf O Hf Hf O Hf O O O O Hf O O O O O O Li O O La La O O O La Li Li La O Li", "tags": "0001110010001000011100110010001011000011000011100001111111001111101111101221112211222212211111211122221112111111111222212222221111212121221222221111111111111111", "positions_angstrom": [[5.39, 8.342, 6.03], [2.246, 3.444, 6.114], [2.34, 6.485, 8.098], [3.792, 7.829, 11.324], [8.806, 4.74, 10.878], [6.107, 6.894, 15.246], [1.194, 2.421, 5.396], [0.856, 8.887, 6.612], [7.382, 4.388, 10.197], [4.861, 2.137, 6.728], [2.404, 6.354, 6.469], [0.125, 1.775, 7.722], [9.705, 9.531, 10.564], [1.341, 10.381, 6.175], [5.27, 7.155, 8.346], [6.27, 3.005, 6.74], [5.158, 4.375, 8.589], [3.977, 2.821, 10.676], [2.689, 1.967, 11.188], [5.089, 8.509, 10.575], [3.773, 2.955, 5.822], [7.704, 4.504, 8.624], [6.572, 7.282, 12.606], [6.497, 9.83, 13.92], [3.962, 6.274, 6.1], [1.108, 8.76, 8.21], [2.536, 7.888, 10.316], [6.443, 4.4, 7.593], [5.823, 9.786, 6.644], [7.312, 9.922, 6.055], [7.583, 1.694, 13.436], [1.628, 7.661, 5.874], [3.066, 5.246, 16.314], [9.158, 1.626, 13.875], [0.986, 2.712, 8.702], [5.941, 8.342, 9.201], [6.418, 5.698, 6.601], [5.719, 9.681, 8.272], [9.891, 0.795, 12.629], [1.014, 9.291, 12.485], [4.353, 1.982, 8.28], [0.433, 1.247, 6.218], [5.031, 0.62, 6.17], [8.786, 10.09, 6.608], [9.974, 9.713, 12.161], [7.3, 0.037, 10.678], [4.191, 6.353, 11.822], [1.553, 7.498, 9.112], [9.752, 8.802, 6.345], [9.444, 0.815, 5.756], [1.853, 4.984, 5.779], [2.481, 9.948, 12.754], [10.376, 5.127, 10.41], [5.728, 5.959, 12.237], [2.453, 0.147, 14.213], [3.518, 8.701, 12.656], [6.262, 0.938, 14.143], [6.504, 2.929, 10.209], [0.121, 3.906, 9.349], [8.699, 10.322, 8.223], [7.539, 8.263, 9.462], [6.344, 5.409, 10.846], [4.442, 4.352, 16.093], [0.294, 6.566, 9.71], [1.591, 1.933, 9.979], [2.088, 3.343, 7.713], [0.6, 4.974, 11.829], [8.3, 9.746, 9.729], [4.977, 2.985, 9.446], [9.952, 3.031, 13.814], [10.116, 2.55, 17.914], [5.295, 6.881, 6.744], [1.955, 1.917, 16.513], [7.802, 0.607, 23.6], [7.474, 9.357, 21.786], [7.168, 5.842, 19.373], [8.524, 3.822, 17.271], [0.752, 7.684, 16.445], [10.243, 0.612, 23.549], [4.945, 9.363, 21.59], [0.833, 7.489, 19.617], [9.322, 7.395, 16.814], [1.111, 4.106, 22.075], [2.551, 4.105, 23.601], [4.992, 7.611, 23.548], [8.948, 5.857, 23.175], [6.352, 7.597, 19.946], [7.802, 4.106, 23.604], [2.224, 2.356, 21.787], [9.369, 2.148, 19.707], [7.533, 8.066, 14.209], [2.175, 4.862, 15.024], [6.207, 4.999, 15.344], [3.712, 2.396, 18.75], [2.552, 0.606, 23.601], [9.038, 8.805, 13.081], [9.664, 9.392, 17.62], [0.764, 0.942, 19.856], [7.474, 2.358, 21.788], [3.696, 5.856, 23.176], [3.697, 9.355, 23.175], [6.361, 4.108, 22.076], [2.265, 4.748, 17.68], [10.35, 5.613, 19.366], [10.472, 9.636, 19.379], [2.224, 9.357, 21.787], [7.386, 2.422, 18.374], [3.585, 7.975, 19.34], [2.952, 0.407, 11.522], [0.928, 3.978, 19.903], [9.956, 5.316, 17.352], [6.106, 4.205, 20.015], [5.94, 0.525, 19.919], [7.902, 3.906, 15.463], [5.511, 2.4, 19.426], [1.111, 0.607, 22.076], [8.948, 2.357, 23.177], [10.243, 4.112, 23.545], [10.197, 2.364, 21.591], [8.73, 4.372, 19.588], [7.802, 7.606, 23.6], [1.112, 7.607, 22.073], [8.947, 9.356, 23.176], [2.552, 7.605, 23.599], [10.196, 9.366, 21.589], [10.195, 5.866, 21.59], [5.141, 9.088, 19.434], [8.77, 0.315, 19.565], [7.005, 5.272, 17.504], [2.19, 7.734, 18.001], [2.224, 5.855, 21.786], [1.855, 2.842, 18.241], [6.361, 7.607, 22.075], [1.711, 9.63, 18.098], [6.361, 0.606, 22.074], [8.96, 6.635, 14.942], [7.474, 5.856, 21.789], [10.243, 7.612, 23.546], [6.123, 1.338, 15.698], [3.697, 2.356, 23.177], [4.946, 2.362, 21.592], [4.992, 4.111, 23.548], [4.993, 0.608, 23.547], [4.945, 5.865, 21.591], [5.748, 4.826, 13.398], [2.162, 2.663, 12.527], [6.794, 1.56, 11.553], [7.881, 8.615, 16.131], [5.032, 1.502, 13.28], [0.09, 5.208, 14.051], [7.491, 0.122, 17.152], [5.538, 9.34, 17.577], [3.429, 6.812, 16.632], [9.303, 0.86, 15.305], [3.36, 2.468, 14.505], [0.353, 2.873, 12.147], [5.063, 7.955, 16.323], [0.845, 10.375, 15.954], [8.804, 6.987, 18.904], [6.348, 9.333, 11.907]]}, "structure_after_r2SCAN": {"cell_angstrom": [10.5, 10.5, 29.0], "elements": "O Si O Si O O O Si Si Si Si O O O O O O O Si O O O O O O O O Si Si O O O Si Si Si Si O O O O O Si O Si Si O O Si O O O Si Si Si O O Si O O O O O O O O O O Si Si O O Si O O O Hf Hf O O O O Hf Hf O O Hf O O O Hf Hf O Hf O O O O O O Hf Hf Hf O Hf Hf O O O O O O O O O Hf Hf Hf O O O O Hf Hf O O O Hf O O Hf O Hf Hf O Hf O O O O Hf O O O O O O Li O O La La O O O La Li Li La O Li", "tags": "0001110010001000011100110010001011000011000011100001111111001111101111101221112211222212211111211122221112111111111222212222221111212121221222221111111111111111", "positions_angstrom": [[5.39, 8.342, 6.03], [2.246, 3.444, 6.114], [2.34, 6.485, 8.098], [3.79, 7.831, 11.316], [8.812, 4.755, 10.866], [6.155, 7.007, 15.202], [1.194, 2.421, 5.396], [0.856, 8.887, 6.612], [7.388, 4.376, 10.195], [4.861, 2.137, 6.728], [2.404, 6.354, 6.469], [0.125, 1.775, 7.722], [9.732, 9.566, 10.532], [1.341, 10.381, 6.175], [5.27, 7.155, 8.346], [6.27, 3.005, 6.74], [5.158, 4.375, 8.589], [3.964, 2.886, 10.649], [2.716, 1.99, 11.172], [5.083, 8.509, 10.568], [3.773, 2.955, 5.822], [7.704, 4.504, 8.624], [6.602, 7.28, 12.574], [6.546, 9.9, 13.841], [3.962, 6.274, 6.1], [1.108, 8.76, 8.21], [2.521, 7.885, 10.331], [6.443, 4.4, 7.593], [5.823, 9.786, 6.644], [7.312, 9.922, 6.055], [7.614, 1.781, 13.336], [1.628, 7.661, 5.874], [3.117, 5.346, 16.286], [9.182, 1.734, 13.779], [0.986, 2.712, 8.702], [5.941, 8.342, 9.201], [6.418, 5.698, 6.601], [5.719, 9.681, 8.272], [9.925, 0.882, 12.561], [1.063, 9.406, 12.471], [4.353, 1.982, 8.28], [0.433, 1.247, 6.218], [5.031, 0.62, 6.17], [8.786, 10.09, 6.608], [10.022, 9.798, 12.113], [7.311, 0.04, 10.67], [4.191, 6.36, 11.826], [1.553, 7.498, 9.112], [9.752, 8.802, 6.345], [9.444, 0.815, 5.756], [1.853, 4.984, 5.779], [2.554, 10.007, 12.713], [10.375, 5.142, 10.381], [5.729, 5.963, 12.232], [2.584, 0.213, 14.169], [3.538, 8.716, 12.647], [6.289, 1.01, 14.001], [6.511, 2.914, 10.179], [0.121, 3.906, 9.349], [8.699, 10.322, 8.223], [7.539, 8.266, 9.47], [6.334, 5.369, 10.858], [4.508, 4.465, 16.118], [0.275, 6.585, 9.685], [1.59, 1.951, 9.991], [2.088, 3.343, 7.713], [0.642, 4.994, 11.778], [8.308, 9.747, 9.72], [4.98, 2.988, 9.434], [9.978, 3.128, 13.728], [10.199, 2.72, 17.791], [5.295, 6.881, 6.744], [2.046, 2.042, 16.42], [7.906, 0.781, 23.48], [7.578, 9.531, 21.667], [7.275, 6.011, 19.269], [8.618, 3.988, 17.16], [0.825, 7.868, 16.352], [10.347, 0.786, 23.429], [5.049, 9.537, 21.47], [0.934, 7.652, 19.512], [9.403, 7.552, 16.713], [1.216, 4.281, 21.955], [2.655, 4.28, 23.482], [5.096, 7.786, 23.429], [9.052, 6.031, 23.055], [6.451, 7.772, 19.828], [7.906, 4.281, 23.484], [2.329, 2.531, 21.668], [9.457, 2.353, 19.595], [7.582, 8.14, 14.125], [2.267, 4.957, 14.971], [6.248, 5.121, 15.336], [3.81, 2.51, 18.652], [2.656, 0.78, 23.482], [9.102, 8.884, 13.041], [9.715, 9.564, 17.527], [0.892, 1.157, 19.703], [7.578, 2.532, 21.668], [3.8, 6.03, 23.056], [3.801, 9.529, 23.055], [6.466, 4.282, 21.957], [2.295, 4.848, 17.634], [10.477, 5.762, 19.228], [10.557, 9.83, 19.255], [2.328, 9.531, 21.667], [7.472, 2.588, 18.247], [3.654, 8.204, 19.253], [3.024, 0.427, 11.46], [0.992, 4.111, 19.815], [10.043, 5.484, 17.234], [6.212, 4.369, 19.903], [6.044, 0.696, 19.802], [7.939, 4.002, 15.385], [5.604, 2.566, 19.31], [1.215, 0.781, 21.956], [9.052, 2.532, 23.057], [10.347, 4.286, 23.426], [10.301, 2.538, 21.471], [8.835, 4.542, 19.478], [7.907, 7.781, 23.481], [1.216, 7.781, 21.954], [9.051, 9.531, 23.056], [2.656, 7.78, 23.48], [10.3, 9.54, 21.47], [10.299, 6.04, 21.47], [5.242, 9.265, 19.309], [8.884, 0.514, 19.49], [7.101, 5.445, 17.408], [2.272, 7.916, 17.906], [2.328, 6.03, 21.667], [1.925, 2.902, 18.17], [6.465, 7.781, 21.956], [1.779, 9.813, 17.981], [6.465, 0.78, 21.955], [9.017, 6.733, 14.876], [7.578, 6.03, 21.669], [10.347, 7.786, 23.426], [6.046, 1.453, 15.537], [3.801, 2.53, 23.057], [5.051, 2.537, 21.473], [5.096, 4.285, 23.428], [5.097, 0.783, 23.428], [5.049, 6.04, 21.472], [5.722, 4.858, 13.422], [2.203, 2.657, 12.531], [6.757, 1.568, 11.491], [7.955, 8.747, 16.029], [5.094, 1.533, 13.07], [0.168, 5.294, 13.989], [7.552, 0.289, 16.989], [5.615, 9.49, 17.452], [3.48, 6.919, 16.578], [9.316, 0.983, 15.222], [3.53, 2.559, 14.438], [0.416, 2.949, 12.085], [5.091, 8.113, 16.198], [0.906, 10.526, 15.82], [8.916, 7.136, 18.817], [6.31, 9.382, 11.854]]}, "run_times": ["melt and quench of 2 cells with the learned potential PET-MAD, 64 runs (160 atoms): 3,018 to 5,734 s each on 4 vCPUs (AMD EPYC, Intel Xeon).", "r²SCAN relaxation, 128 runs (160 atoms): 147 to 932 s each on 16 vCPUs (AMD EPYC, Intel Xeon).", "HSE06 single point, 4 runs (160 atoms): 391 to 880 s each on 16 vCPUs (AMD EPYC, Intel Xeon)."]}